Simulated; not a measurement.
{"formula": "Cs3CaNp3S8", "space_group": "R-3m", "property": "electric field gradients and quadrupole couplings", "method": {"name": "r²SCAN+rVV10", "program": "dft", "known_error": "In our tests on 74 crystals, none a known magnet or with a U, 83 quadrupole couplings lay typically 10% from the measured ones, but small ones can be far off, and in four salts with nearly degenerate d orbitals Fe's Mössbauer splittings were mostly 1.6 to 3 times too large."}, "notes": ["The gradients are for atoms at rest. Vzz is the tensor's principal value of largest size. A coupling is the size of eQVzz/h, for the isotope's tabulated quadrupole moment Q (Stone, IAEA, INDC(NDS)-0833, 2021). A site's number counts its element's sites in the structure's order.", "Spin–orbit coupling is left out, which can move the gradients at and beside Np. In our tests it moved some heavy elements' by next to nothing, and Bi's in Bi₂Se₃ by over half.", "The gradients are those of the magnetic state, whose order, uneven filling of the orbitals or slight distortion can give a site a gradient or an asymmetry that the structure's symmetry forbids. Where it makes a site's atoms differ, the largest is given. An NQR line leaves out the hyperfine field of that order, which would split it.", "The remaining notes are on the crystal's structure and ground state.", "A partly filled 5f shell has several states in r²SCAN, and a calculation can end in one that is up to 0.1 eV per atom above the lowest, with another gap and another ranking of the magnetic orders.", "The ground state's moments on neptunium are the spins alone, without the orbital moments that spin–orbit coupling brings. The real moments on neptunium, and their order, may be quite different, or they may vanish.", "The ground state's two gaps alone don't show whether spin–orbit coupling has inverted the bands.", "r²SCAN+rVV10 can give a metal moments that are too large, or that the real one lacks, and can choose the wrong order."], "caution": "Some of these results are doubtful; see the notes after them.", "values": {"sites": {"Cs": {"Vzz_1e21_V_per_m2": -13.5, "asymmetry": 0.7, "isotope": "133Cs", "quadrupole_coupling_size_MHz": 1.12, "highest_NQR_line_MHz": 0.228}, "Ca": {"Vzz_1e21_V_per_m2": 1.24, "asymmetry": 0.0, "isotope": "43Ca", "quadrupole_coupling_size_MHz": 1.23, "highest_NQR_line_MHz": 0.263}, "Np": {"Vzz_1e21_V_per_m2": null}, "S1": {"Vzz_1e21_V_per_m2": -0.23, "asymmetry": 0.0, "Vzz_axis": "along c", "isotope": "33S", "quadrupole_coupling_size_MHz": 0.391, "highest_NQR_line_MHz": 0.195}, "S2": {"Vzz_1e21_V_per_m2": -1.06, "asymmetry": 0.03, "Vzz_axis": "towards a neighbouring Ca", "isotope": "33S", "quadrupole_coupling_size_MHz": 1.78, "highest_NQR_line_MHz": 0.892}}}, "structure": {"cell": {"a": 8.162, "c": 24.197}, "sites": [["Cs", "9d", 0.5, 0, 0.5], ["Ca", "3a", 0, 0, 0], ["Np", "9e", 0.5, 0, 0], ["S", "6c", 0, 0, 0.2723], ["S", "18h", 0.1605, 0.8395, 0.6069]], "relaxed_in": "r²SCAN+rVV10", "starting_structure": "a calculated one from the Alexandria database"}, "ground_state": {"method": "r²SCAN+rVV10", "program": "dft", "energy_above_hull_meV_per_atom": 15, "magnetic_order": "ferromagnetic", "kind_of_order_is_decided_in_this_method": false}, "notes_on_the_results": {"notes": ["In 10²¹ V/m², Vzz comes out as +15.5 (asymmetry 0.14) at Np. That isn't given as a value, since the f shell may be partly filled, and this calculation can't be relied on for which of its orbitals are filled.", "By Löwdin's projections, S1's p orbital along the axis of Vzz holds 1.53 electrons, and the two across it 1.53 each on average; S2's p orbital along the axis of Vzz holds 1.62 electrons, and the two across it 1.53 each on average. These counts move charge from anions to cations, so they compare only between sites with like neighbours, and to about 0.03 electron. In our tests an imbalance of under 0.2 electron followed the gradient poorly.", "At Cs and Ca, a coarser mesh of k-points may change the gradient by up to a quarter, or by 0.04 × 10²¹ V/m² where it is small.", "The remaining notes are on the crystal's structure and ground state.", "The magnetic order is undecided, since the lowest states are too close to rank with confidence.", "The ground state's Fermi level lies about 0.2 eV above a gap of about 0.4 eV, with 1 electron between them for every 15 atoms. r²SCAN puts the filled 5f levels of neptunium too high and the empty ones too low, which can close a gap, and then makes its magnetic order unreliable."]}, "run_times": {"this_property": ["r²SCAN+rVV10 single point with electric field gradients, 2 runs (15 atoms, spin-polarised): 1.7 min (448 k-points) and 2.4 min (200 k-points) on 16 vCPUs.", "r²SCAN+rVV10 single point (15 atoms, 200 k-points, spin-polarised): 2.4 min on 16 vCPUs (Intel Xeon).", "Together these used 1.7 vCPU-hours."]}}